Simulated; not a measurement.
{"formula": "Ti3GeO", "space_group": "Cmcm", "property": "phonon-limited electrical resistivity", "method": {"name": "Harmonic phonons and their coupling to the electrons by linear response in r²SCAN, without spin–orbit coupling, and then the Boltzmann equation, whose result our own script scales to the converged plasma energy", "program": "dft", "known_error": "In our tests it gave 0.35 to 1.6 times the measured resistivities of 37 compounds, and typically 0.85 times."}, "notes": ["The mesh of phonons stands for a supercell 13 Å wide. The electrons' smearing of 0.4 eV, with which the phonons were calculated, can hide a weak charge-density wave. For the sums over the Fermi surface, the phonons and their coupling were interpolated onto a much denser mesh.", "The resistivity that is given without an axis is the inverse of the conductivity's mean over directions, the mean free path is a mean too, and the plasma energy a root mean square.", "In our tests on 20 superconductors, λ in r²SCAN was typically 1.5 times the value inferred from experiment."], "values": {"resistivity_300K_microohm_cm": 48, "resistivity_by_axis_300K_microohm_cm": {"a": 41, "b": 85, "c": 37}, "resistivity_rise_300K_percent_per_K": 0.41, "resistivity_77K_microohm_cm": 4.4, "resistivity_of_8nm_wire_along_best_of_three_axes_300K_microohm_cm": 53, "current_weighted_mean_free_path_300K_nm": 4.7, "drude_lifetime_300K_fs": 12, "electronic_thermal_conductivity_by_wiedemann_franz_300K_W_per_m_K": 15, "plasma_energy_eV": 2.9, "plasma_energy_by_axis_eV": {"a": 3.1, "b": 2.2, "c": 3.3}, "root_mean_square_fermi_speed_1e6_m_per_s": 0.3, "states_of_both_spins_at_fermi_level_per_eV_per_atom": 0.48, "electron_phonon_coupling_lambda": 0.45, "transport_electron_phonon_coupling": 0.43, "phonon_energy_below_which_half_of_the_transport_coupling_lies_meV": 28, "phonon_energy_below_which_half_of_the_resistivity_at_77K_lies_meV": 19}, "structure": {"cell": {"a": 3.224, "b": 10.338, "c": 7.989}, "sites": [["Ti", "4c", 0, 0.0493, 0.25], ["Ti", "8f", 0, 0.3651, 0.0506], ["Ge", "4c", 0, 0.7433, 0.25], ["O", "4a", 0, 0, 0]], "relaxed_in": "r²SCAN", "starting_structure": "a guess, made by putting other elements into another crystal's structure, and relaxing or resizing it with learned potentials"}, "ground_state": {"method": "r²SCAN", "program": "dft", "energy_above_hull_meV_per_atom": 6, "magnetic_order": "none"}, "notes_on_the_results": {"notes": ["In μΩ cm, the resistivity is 1207 times the transport coupling, λ_tr, over the square of the plasma energy in eV, times 0.88 for how fully 300 K excites the phonons, and times 0.88 for the rest: the current favours the states that scatter least, and the bands change within kT of the Fermi level. The rise with temperature and the value at 77 K are by Ziman's formula, which at 77 K lay 10 to 80% above the full Boltzmann equation in our tests.", "The wire is a square one along c, the best of three directions at right angles, whose walls scatter every electron diffusely. Wires in other directions may differ: in our two tests on cubic metals, they gave up to 7% more in NiAl, and about twice as much in ReO₃.", "The mean free path isn't scaled to the converged plasma energy, and its convergence with the mesh for the Fermi surface wasn't checked. With an eighth of the points on the mesh for the Fermi surface, the resistivity comes out within 1%, and the wire's differs by under 1%. The density of states on the mesh for the Fermi surface is 7% above the converged one, so λ is probably about as much too high. The figure that is given for the states at the Fermi level is the converged one, and not the mesh's. There were 2 runs, in which the phonons' mesh, the k-points and the Fermi surface's mesh stood for supercells of the following widths. At 13, 38 and 100 Å, the Fermi surface wasn't well resolved, and λ was 0.45. The run at 13, 38 and 151 Å gave this result. The phonons' own mesh wasn't refined. At q = (0, 0, 0.5), q = (0, 1, 0.5) and q = (0.5, 0.5, 0) in the reciprocal axes of the cell that is given, where a distortion would double the primitive cell, the phonons are merely interpolated, so an instability there could be missed."]}, "run_times": {"this_property": ["r²SCAN single point, 2 runs (10 atoms): 7 s (80 k-points) and 16 s (750 k-points) on 4 vCPUs (AMD EPYC).", "r²SCAN relaxation (10 atoms, 288 k-points, 3 steps): 5 s on 16 vCPUs (AMD EPYC).", "r²SCAN DFPT electron–phonon coupling with its ground state, Boltzmann resistivity and Eliashberg equations, 2 runs (10 atoms, 324 k-points, 12-point q-mesh): 4.9 h (20,736-point fine k- and q-mesh) and 5.8 h (6,144-point fine k- and q-mesh) on 60 vCPUs (Intel Xeon).", "Together these used 640 vCPU-hours."]}}